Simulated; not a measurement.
{"formula": "Be2(BO3)(OH)", "space_group": "Pbca", "property": "the electronic and static permittivities, Born charges and optical vibrations at Γ", "method": {"name": "the dielectric response, starting from the crystal as relaxed in r²SCAN+D3", "program": "our DFT code", "run_in": "r²SCAN+D3", "as_run": ["Our DFT code calculated the response to a field and the vibrations at Γ by perturbation theory in r²SCAN+D3, for the relaxed crystal."], "by_quantity": ["birefringence: r²SCAN+D3, of the electrons alone, at long wavelengths; in size", "refractive index: r²SCAN+D3, of the electrons alone, at long wavelengths"], "in_general": "Perturbation theory gives the electronic permittivity and, except in most magnets, the Born charges. Where it can't take the ground state's functional, another stands in. Harmonic vibrations give the ions' part. Against measurements, r²SCAN's electronic permittivity was typically 5% off (HSE06's 2%), at worst 31% high or 66% low, and the top frequency 3%. Across 120 crystals, r²SCAN's static permittivity was typically 4% off below 20, and 21% above. Our DFT code gives the electrons' response and force constants. A repeat uses VASP. Our own scripts take slopes where runs give only forces or Berry phases, impose symmetry and sum rules, find the modes, and apply Gonze and Lee's formulas."}, "notes": ["Our DFT code calculated the response to a field and the vibrations at Γ by perturbation theory in r²SCAN+D3, for the relaxed crystal."], "structure": {"cell": {"a": 4.419, "b": 9.685, "c": 12.06}, "sites": [["Be", "8c", 0.2227, 0.2344, 0.068], ["Be", "8c", 0.2406, -0.0015, 0.189], ["H", "8c", 0.0374, 0.1898, 0.7251], ["B", "8c", 0.2272, 0.103, 0.3944], ["O", "8c", 0.0822, 0.5967, 0.1013], ["O", "8c", 0.1169, 0.6855, 0.4669], ["O", "8c", 0.1178, 0.5342, 0.3129], ["O", "8c", 0.2048, 0.1659, 0.6762]], "relaxed_in": "r²SCAN+D3", "starting_structure": "a calculated one from the Materials Project"}, "values": {"electronic_permittivity": 2.56, "static_permittivity": 4.7, "refractive_index": 1.6, "birefringence": 0.074, "lowest_optical_vibration_at_Γ_in_cm⁻¹": 87, "highest_vibration_at_Γ_without_the_longitudinal_shift_in_cm⁻¹": 3582, "highest_vibration_at_Γ_with_the_longitudinal_shift_in_cm⁻¹": 3582}, "notes_on_the_results": {"notes": ["Electronic permittivity ε∞, with the ions held: 2.68 along a, 2.44 along b and 2.55 along c, with a mean of 2.56. Well below the gap and above the vibrations, the mean gives a refractive index of 1.600, and the birefringence is 0.074.", "Born charges in e, as means over directions, with their range over an element's sites: Be +1.85 to +1.86, H +0.54, B +2.08, O −1.63 to −1.45.", "Static permittivity, with the ions free and the cell held: 5.01 along a, 4.40 along b and 4.71 along c, with a mean of 4.71. Of the 2.15 that the ions add to the mean, 0.45 comes from the vibration at 771 cm⁻¹ (kinetic energy 77% Be and 19% O) and 0.23 from that at 745 cm⁻¹ (64% Be and 34% O). The polar vibrations' mean frequency, weighted by what each adds and taken over inverse squares, is 715 cm⁻¹. That leaves out those under 291 cm⁻¹, which together add only 0.07.", "Optical vibrations at Γ, without the longitudinal shift, run from 87 to 3582 cm⁻¹, and number 189. The lowest one's kinetic energy is 73% O, 15% Be and 12% B, and the highest one's 94% H. With the field that a long polar wave brings, the highest frequency in any direction is 3582 cm⁻¹."]}, "run_times": {"this_calculation": ["Our DFT code, r²SCAN+D3 DFPT Γ-point phonons, permittivity and Born charges with their ground state (64 atoms, 20 k-points, further k-points of its own for the field's response): 1.9 min on 16 vCPUs (AMD EPYC)."]}}